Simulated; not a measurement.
{"formula": "C17H12I2N2O2", "space_group": "C2", "property": "relaxed structure and formation energy", "method": {"name": "r²SCAN+rVV10", "program": "dft", "known_error": "On molecular and organic crystals with hydrogen in our tests, none with a Hubbard U, it put 14 formation energies 0.1 eV per atom below their measured enthalpies, and made volumes 5% too small, on average. Its competing phases and elements may have used any of our builds. Put on one zero, their energies agreed within 0.13 meV per atom in nine of ten, but about one magnetic run in fifty ended in another state."}, "notes": ["The values with spin–orbit coupling rest on a further run, with no atom moved. All the others leave it out.", "The hull is built from a list of measured and predicted phases of these elements, in the same method. Most of those were relaxed by a learned potential and then loosely by DFT, which in a few left the potential's cell as it was.", "The formation energy leaves out zero-point energy, which matters with so much hydrogen.", "The cohesive energy is relative to free atoms, and not to free molecules.", "An organic compound can lie far above the hull and still keep, since its bonds change only over high barriers.", "The groups are judged by their atoms' distances, and leave out bonds to metals.", "A label such as C1 counts that element's sites, in the structure's order.", "The formation energy is relative to graphite, H₂ molecules, O₂ molecules, N₂ molecules and solid I₂.", "Our list of phases has no other structure of this formula, so none was compared.", "In a crystal of molecules, the gap in r²SCAN+rVV10 was typically 35 to 45% narrower than by G₀W₀ in our tests."], "values": {"formation_energy_eV_per_atom": -0.052, "energy_above_hull_meV_per_atom": 302, "cohesive_energy_eV_per_atom": 5.12, "band_gap_eV": 2.0, "gap_is_direct": true, "least_direct_gap_eV": 2.0, "density_g_per_cm3": 2.27, "volume_Å3_per_atom": 11.08, "magnetic_order": "none", "formation_energy_with_spin_orbit_eV_per_atom": -0.051, "band_gap_with_spin_orbit_eV": 1.99, "least_direct_gap_with_spin_orbit_eV": 1.99, "covalent_groups_of_non_metals_per_formula_unit": {"C17H12I2N2O2": 1}, "dimensions_of_bonding": 0, "is_polar": true, "nearest_neighbours_Å": {"C–H": 1.08, "C–O": 1.21, "C–N": 1.35, "C–C": 1.36, "C–I": 2.1}, "neighbours": {"C1, C3, C4, C6, C11, C12, C14, C16 and C17": "1 H at 1.08 Å and 2 C at 1.36 to 1.44 Å (C–C–C 109 to 120°)", "C2 and C13": "2 C at 1.39 Å (121° apart) and 1 I at 2.10 to 2.11 Å", "C5, C9 and C15": "2 C at 1.36 to 1.52 Å and 1 N at 1.35 to 1.42 Å", "C7 and C10": "1 O at 1.21 to 1.22 Å, 1 N at 1.37 to 1.43 Å and 1 C at 1.44 to 1.52 Å", "C8": "3 H at 1.09 Å and 1 N at 1.46 Å", "H1, H2, H3, H4, H5, H6, H7, H8, H9, H10, H11 and H12": "1 C at 1.08 to 1.09 Å", "O1 and O2": "1 C at 1.21 to 1.22 Å", "N1 and N2": "3 C at 1.35 to 1.46 Å", "I1 and I2": "1 C at 2.10 to 2.11 Å"}, "lowest_mixture_of_other_formulas": [{"formula": "C", "share_of_atoms": 0.486}, {"formula": "NH4I", "space_group": "P4/nmm", "share_of_atoms": 0.343, "formation_energy_eV_per_atom": -0.499, "structure_is_from": "the Materials Project"}, {"formula": "H2O", "space_group": "R-3", "share_of_atoms": 0.171, "formation_energy_eV_per_atom": -1.067, "structure_is_from": "the Materials Project"}], "energy_above_that_mixture_meV_per_atom": 302}, "structure": {"cell": {"a": 24.839, "b": 4.015, "c": 15.717, "beta": 98.22}, "sites": [["C", "4c", 0.0087, 0, 0.3241], ["C", "4c", 0.0256, 0.1161, 0.2489], ["C", "4c", 0.0418, 0.0528, 0.4019], ["C", "4c", 0.074, 0.2916, 0.2503], ["C", "4c", 0.0908, 0.2212, 0.4037], ["C", "4c", 0.1068, 0.3445, 0.3285], ["C", "4c", 0.1156, 0.3693, 0.5584], ["C", "4c", 0.1205, 0.5141, 0.7422], ["C", "4c", 0.1633, 0.2659, 0.6252], ["C", "4c", 0.1774, 0.0638, 0.4947], ["C", "4c", 0.19, 0.7798, 0.1891], ["C", "4c", 0.1984, 0.0832, 0.5849], ["C", "4c", 0.1969, 0.6179, 0.1131], ["C", "4c", 0.2065, 0.1114, 0.8447], ["C", "4c", 0.2128, 0.271, 0.7681], ["C", "4c", 0.2352, 0.8543, 0.2488], ["C", "4c", 0.2484, 0.5322, 0.0961], ["H", "4c", 0.0281, 0.8564, 0.6765], ["H", "4c", 0.0309, 0.9477, 0.4605], ["H", "4c", 0.0861, 0.3836, 0.1911], ["H", "4c", 0.0825, 0.3802, 0.7236], ["H", "4c", 0.1155, 0.7685, 0.7181], ["H", "4c", 0.1296, 0.5207, 0.8119], ["H", "4c", 0.1447, 0.4809, 0.3318], ["H", "4c", 0.1499, 0.8526, 0.202], ["H", "4c", 0.1663, 0.0463, 0.8588], ["H", "4c", 0.2373, -0.0204, 0.6103], ["H", "4c", 0.2296, 0.9774, 0.3082], ["H", "4c", 0.246, 0.9023, 0.9624], ["O", "4c", 0.076, 0.5328, 0.569], ["O", "4c", 0.1955, 0.9237, 0.4364], ["N", "4c", 0.127, 0.2425, 0.4817], ["N", "4c", 0.166, 0.3524, 0.7087], ["I", "4c", 0.0205, -0.0058, 0.87], ["I", "4c", 0.1289, 0.4888, 0.0235]], "relaxed_in": "r²SCAN+rVV10", "before_relaxation": {"source": "a measured one from the Crystallography Open Database", "space_group": "C2", "cell": {"a": 25.385, "b": 4.121, "c": 15.706, "beta": 98.23}, "sites": [["C", "4c", 0.0094, 0, 0.3222], ["C", "4c", 0.0248, 0.1228, 0.2481], ["C", "4c", 0.0422, 0.046, 0.4001], ["C", "4c", 0.072, 0.2971, 0.2498], ["C", "4c", 0.0898, 0.2112, 0.402], ["C", "4c", 0.1048, 0.3411, 0.3283], ["C", "4c", 0.1155, 0.363, 0.5572], ["C", "4c", 0.1222, 0.523, 0.742], ["C", "4c", 0.1632, 0.2727, 0.6243], ["C", "4c", 0.1751, 0.055, 0.4938], ["C", "4c", 0.1914, 0.8063, 0.1918], ["C", "4c", 0.1972, 0.0955, 0.5838], ["C", "4c", 0.1969, 0.651, 0.1153], ["C", "4c", 0.2082, 0.1369, 0.8441], ["C", "4c", 0.213, 0.2925, 0.7668], ["C", "4c", 0.2364, 0.878, 0.2512], ["C", "4c", 0.2474, 0.565, 0.0974], ["H", "4c", 0.0226, 0.8883, 0.6798], ["H", "4c", 0.0322, 0.9653, 0.4507], ["H", "4c", 0.0815, 0.3828, 0.1994], ["H", "4c", 0.0908, 0.3929, 0.728], ["H", "4c", 0.1162, 0.7346, 0.7172], ["H", "4c", 0.1306, 0.5417, 0.8034], ["H", "4c", 0.1364, 0.4572, 0.3308], ["H", "4c", 0.1577, 0.8629, 0.2037], ["H", "4c", 0.1746, 0.0808, 0.8565], ["H", "4c", 0.2296, 0.0125, 0.6097], ["H", "4c", 0.2327, 0.9824, 0.3025], ["H", "4c", 0.2489, 0.9601, 0.9538], ["O", "4c", 0.0771, 0.5233, 0.5677], ["O", "4c", 0.1926, 0.9142, 0.4368], ["N", "4c", 0.1259, 0.2283, 0.4816], ["N", "4c", 0.1668, 0.3678, 0.7076], ["I", "4c", 0.0215, 0.0261, 0.8715], ["I", "4c", 0.1299, 0.5363, 0.0257]]}}, "measured": ["Measured at an unlisted temperature: a = 25.385 Å, b = 4.121 Å, c = 15.706 Å and β = 98.23° (Chem.Commun., 2014; COD 7110192). The relaxed volume is 4.6% smaller. In the measured cell, the relaxed fractional coordinates put every atom but H within 0.16 Å of its measured place, and every H within 0.26 Å. A measured place of H is often rough, above all where it was found with X-rays, which hardly see H and put it too near the atom that it is bonded to."], "notes_on_the_results": {"notes": ["DFT reaches this structure both by itself and after a learned potential has taken the relaxation's first steps. No distortion of lower symmetry was looked for, except any that an order of spins or orbitals brings, so the crystal may be unstable against one.", "The strongest bonds, judged by their lengths, form separate C₁₇H₁₂O₂N₂I₂ groups, and the shortest contact between those is H–H at 2.11 Å. Between atoms other than H it is C–O at 3.03 Å.", "No moments survive from a start with parallel spins.", "The band gap is direct, at Γ. The conduction bands are as low at the zone-boundary point k = (0, 0, 0.5), to within 0.01 eV. Here k is in the reciprocal axes of the conventional cell."]}, "run_times": {"relaxation_and_ground_state": ["The learned potential PET-MAD, first guess at the structure, which DFT may not use (70 atoms): 60 s on 4 vCPUs (AMD EPYC).", "r²SCAN+rVV10 single point, 3 runs (70 atoms): from 7 s (10 k-points) to 20 s (20 k-points, spin-polarised) on 16 vCPUs (AMD EPYC), summing to 46 s.", "r²SCAN+rVV10 relaxation, 4 runs (70 atoms): from 29 s (20 k-points, 2 steps) to 43 s (20 k-points, 12 steps) on 16 vCPUs, summing to 2.2 min.", "r²SCAN+rVV10 single point with band energies, 2 runs (70 atoms, 20 k-points): 12 s (bands at 10 k-points) and 22 s (bands at 30 k-points) on 16 vCPUs (AMD EPYC).", "r²SCAN+rVV10+SOC single point with band energies (70 atoms, 10 k-points, bands at 7 k-points): 25 s on 16 vCPUs (AMD EPYC).", "Together these used 68 vCPU-minutes."]}}